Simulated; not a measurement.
{"formula": "C10H10O6", "space_group": "P-1", "property": "band gap", "method": {"name": "HSE06, without phonons or spin–orbit coupling, but for the values that name the coupling", "program": "dft", "known_error": "In our tests on crystals of molecules or rare-gas atoms, HSE06's gap was 2 to 4.6 eV narrower than our G₀W₀'s and 3.8 narrower than one measured band gap, though 0.3 above one edge of absorption."}, "notes": ["Coordinates of k are in the reciprocal axes of the conventional cell."], "values": {"band_gap_eV": 4.45, "gap_type": "indirect", "valence_top_at": "Γ", "conduction_bottom_at": "zone-boundary point k = (0, 0, 0.5)", "least_direct_gap_eV": 4.49, "least_direct_gap_at": "Γ", "band_gap_with_spin_orbit_eV": 4.45}, "structure": {"cell": {"a": 6.318, "b": 6.768, "c": 6.662, "alpha": 103.05, "beta": 115.58, "gamma": 107.34}, "sites": [["C", "2i", 0.0269, 0.2081, 0.1295], ["C", "2i", 0.0692, 0.2988, 0.6593], ["C", "2i", 0.1485, 0.5377, 0.8145], ["C", "2i", 0.2169, 0.9558, 0.0752], ["C", "2i", 0.2429, 0.1628, 0.2045], ["H", "2i", 0.2176, 0.0919, 0.6262], ["H", "2i", 0.2329, 0.5557, 1.0039], ["H", "2i", 0.304, 0.6539, 0.8054], ["H", "2i", 0.3882, 0.9259, 0.139], ["H", "2i", 0.4318, 0.2889, 0.3655], ["O", "2i", 0.0718, 0.4183, 0.2665], ["O", "2i", 0.158, 0.8396, 0.5015], ["O", "2i", 0.2728, 0.2574, 0.7211]], "relaxed_in": "r²SCAN+rVV10", "starting_structure": "a measured one from the Crystallography Open Database"}, "ground_state": {"method": "r²SCAN+rVV10", "program": "dft", "energy_above_hull_meV_per_atom": 212, "band_gap_eV": 3.55, "magnetic_order": "none"}, "notes_on_the_results": {"notes": ["Spin–orbit coupling doesn't change the gap in r²SCAN on this structure, and so is taken not to change HSE06's.", "The remaining notes are on the crystal's structure and ground state.", "Its volume ends 8% smaller than in the measured structure from which it began. The calculation leaves out thermal and zero-point expansion."]}, "run_times": {"this_property": ["HSE06 single point with band energies (26 atoms, 3×3×3 k-mesh, bands at 8 k-points): 8 s on 16 vCPUs (AMD EPYC).", "r²SCAN single point, 2 runs (26 atoms): 7 s (6×6×6 k-mesh) and 10 s (4×4×4 k-mesh) on 16 vCPUs.", "r²SCAN single point with band energies, 2 runs (26 atoms, 4×4×4 k-mesh): 4 s (bands at 36 k-points) and 5 s (bands at 160 k-points) on 16 vCPUs (AMD EPYC).", "r²SCAN+SOC single point with band energies (26 atoms, 4×4×4 k-mesh, with a search for the band edges over many further k-points): 9 s on 16 vCPUs (AMD EPYC).", "Together these used 11 vCPU-minutes.", "Of these, the runs added for a study of the band edges with spin–orbit coupling (methods run: r²SCAN, r²SCAN+SOC) used 9.3 vCPU-minutes.", "A calculation may also rest on runs that weren't added for it."]}}